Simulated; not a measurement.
{"formula": "MgAl2TiO6", "space_group": "R3", "property": "point defect", "of": {"defect": "Li on Mg's site"}, "method": {"name": "DD-RSH-CAM supercell at one k-point, with the atoms held where r²SCAN left them after a search in PBEsol, and corrected for its size", "program": "VASP 6.6.1, with our DFT code for the band gap and the permittivities, and pydefect 0.10.1 for the correction", "known_error": "Four deep acceptors' levels were 0.4 to 1.2 eV deeper than measured."}, "notes": ["Charges from +1 to −1 were calculated, in a supercell of 80 atoms whose images lie 9.8 Å apart. There, at one mean-value k-point, away from Γ, VASP relaxed ten defect structures with PBEsol, and then, with r²SCAN, the best at each charge that the defect held. A relaxation stops, often at its first step in the second functional, once it is predicted to gain under 4 meV more in the first or 8 meV in the second, and that gain is counted. One that runs out of steps may have up to 50 meV left. The size correction (after Kumagai and Oba) uses a static permittivity of 13.8 to 15.0 by axis.", "VASP then ran DD-RSH-CAM on four of the defect's structures and on the perfect cell, with the atoms held. Those are the states that were stable in r²SCAN or might become so, and the hybrid hasn't tested any other charge. The valence-band top is the perfect cell's highest level, moved by r²SCAN's step from its k-point to the true top, and the gap of 7.1 eV is DD-RSH-CAM's by our DFT code. DD-RSH-CAM's share of exact exchange falls from 100% at short range to 26% at long range, which is the inverse of the crystal's electronic permittivity, and is half way between at 0.3 Å. Where a band edge is made of d levels whose shell isn't full, DD-RSH-CAM's gap can be far too wide: by 1 to 3 eV in the monoxides from MnO to NiO (Liu et al., 2020, J. Phys.: Condens. Matter 32, 015502). In our tests it is 0.7 eV too wide in TiO₂, whose shell is empty, and in LiCoO₂, whose cobalt has no moment, it is 6.5 eV where HSE06 gives 4.2.", "This Li has no valence electron left to give once the defect's charge is −1, so at +1 the further holes are on the host's atoms. Only the nearest neighbours are listed, so longer bonds may be left out.", "The remaining notes are on the crystal's structure and ground state.", "In a wide-gap oxide of Ti, V, Nb, Ta, Mo or W, the gap in r²SCAN is typically 0 to 15% below the measured edge of absorption, by our tests."], "caution": "Some of these results are doubtful; see the notes after them.", "structure": {"cell": {"a": 4.918, "c": 13.263}, "sites": [["Mg", "3a", 0, 0, 0], ["Al", "3a", 0, 0, 0.2132], ["Al", "3a", 0, 0, 0.7088], ["Ti", "3a", 0, 0, 0.5036], ["O", "9b", 0.03, 0.3474, 0.7814], ["O", "9b", 0.0552, 0.7004, 0.2782]], "relaxed_in": "r²SCAN", "starting_structure": "a calculated one from the Alexandria database"}, "values": {"host_band_gap_eV": 7.06, "stable_charges": [1, 0, -1], "further_charges_may_be_stable": true, "transition_levels": [{"charges": "+1/0", "above_valence_band_eV": 0.41, "below_conduction_band_eV": 6.65}, {"charges": "0/-1", "above_valence_band_eV": 1.97, "below_conduction_band_eV": 5.09}]}, "ground_state": {"method": "r²SCAN", "program": "our DFT code", "energy_above_hull_meV_per_atom": 46, "magnetic_order": "none"}, "notes_on_the_results": {"notes": ["As the Fermi level rises through the gap, the defect's charge goes from +1 to 0, then −1. (+1/0) lies 0.41 eV above the valence-band top and 6.65 eV below the conduction-band bottom. (0/−1) lies 1.97 eV above the valence-band top and 5.09 eV below the conduction-band bottom.", "Counting from the valence-band top, the study from r²SCAN's energies, in HSE06's gap of 5.2 eV, has (0/−1) at 1.25 eV. That puts (0/−1) 3.99 eV below HSE06's conduction-band bottom. That study's energy at a charge of 0 isn't plain r²SCAN's, whose self-interaction tends to spread a carrier. The trapped hole's energy is taken from its orbital, as calculated in the same structure without that carrier.", "At a charge of −1, it has 6 O at 1.97 to 2.29 Å, where Mg had 6 O at 2.00 to 2.16 Å. At a charge of 0, with one unpaired electron and 74% of the atoms' spin on one O, it has 6 O at 1.96 to 2.27 Å, where Mg had 6 O at 2.00 to 2.16 Å. At a charge of +1, it has 4 O at 1.80 to 2.04 Å, where Mg had 6 O at 2.00 to 2.16 Å (of which 2 O are now 2.46 to 2.58 Å away), and lies 0.5 Å off the site, and one O atom has moved 1.1 Å off its site, and two O have formed a bond of 1.54 Å.", "At a charge of +1, DD-RSH-CAM leaves a force of 1.6 eV/Å, net of any in the perfect cell, on an atom, so that state might gain up to some tenths of an eV by relaxing. With self-interaction taken out, the study in r²SCAN traps a hole 1.25 eV from the valence-band top, at a charge of 0. Methods can differ by half an eV or more on such a carrier, even on one structure.", "No starting structure put a second hole into the first one's distortion, so a state with two may lie lower than any here, which would deepen its level or add one.", "In the study in r²SCAN, the last hole at a charge of +1 is bound hardly more deeply, if at all, than one that traps itself in the perfect crystal, which gains 0.71 eV with its self-interaction avoided. So it may belong or pass to the host, and that charge may not be stable."]}, "run_times": {"this_property": ["Our DFT code, r²SCAN DFPT permittivity and Born charges with their ground state (10 atoms, 100 k-points, further k-points of its own for the field's response): 14 s on 16 vCPUs (Intel Xeon).", "Our DFT code, RPA@r²SCAN dielectric matrix at one q-point with its ground state (10 atoms, 9 k-points, 831 empty bands, 150 eV screening cutoff): 39 s on 4 vCPUs (Intel Xeon).", "Our DFT code, DD-RSH-CAM single point (10 atoms, 4×4×4 k-mesh): 17 s on 16 vCPUs (Intel Xeon).", "Our DFT code, DD-RSH-CAM's screened stand-in single point with band energies (10 atoms, 4×4×4 k-mesh, bands at 2 k-points): 52 s on 16 vCPUs (Intel Xeon).", "Our DFT code, r²SCAN single point (10 atoms, 100 k-points): 6 s on 4 vCPUs (Intel Xeon).", "Our DFT code, HSE06 single point with band energies (10 atoms, 4×4×4 k-mesh, bands at 2 k-points): 18 s on 16 vCPUs (Intel Xeon).", "Our DFT code, r²SCAN single point with band energies (10 atoms, 6×6×6 k-mesh, bands at 4 k-points): 11 s on 4 vCPUs (Intel Xeon).", "Our DFT code, r²SCAN DFPT Γ-point phonons, permittivity and Born charges with their ground state (10 atoms, 100 k-points, further k-points of its own for the field's response): 15 s on 16 vCPUs (Intel Xeon).", "pydefect, finite-size charge corrections, 18 runs: 2 to 3 s each on 4 vCPUs (AMD EPYC), summing to 37 s.", "Its runs, timed or not, include those on the perfect crystal, and the semilocal search for the defect's structures."]}}